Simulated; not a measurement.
{"formula": "BaAgSb", "space_group": "P6_3/mmc", "property": "point defect", "of": {"defect": "Ba on Ag's site"}, "method": {"name": "HSE06 supercell at one k-point, with the atoms held where r²SCAN+rVV10 left them after a search in PBEsol, and corrected for its size", "program": "VASP 6.6.1, with our DFT code for the band gap and the permittivities, and pydefect 0.10.1 for the correction", "known_error": "This sort of defect wasn't checked systematically, but donors' levels deeper than 0.1 eV were 0.3 eV from measured ones on average, and anion vacancies' 0.5 eV."}, "notes": ["Charges from +1 to −3 were calculated, in a supercell of 48 atoms whose images lie 9.7 Å apart. There, at one mean-value k-point, away from Γ, VASP relaxed 20 defect structures with PBEsol, and then, with r²SCAN+rVV10, the best at each charge that the defect held. A relaxation stops, often at its first step in the second functional, once it is predicted to gain under 4 meV more in the first or 8 meV in the second, and that gain is counted. One that runs out of steps may have up to 50 meV left. The size correction (after Kumagai and Oba) uses a static permittivity of 19 to 20 by axis.", "Only the nearest neighbours are listed, so longer bonds may be left out.", "The remaining notes are on the crystal's structure and ground state.", "With spin–orbit coupling a gap in r²SCAN+rVV10 is usually too narrow, so it needn't be nearer the real one than the gap without."], "caution": "Some of these results are doubtful; see the notes after them.", "structure": {"cell": {"a": 4.843, "c": 9.202}, "sites": [["Ba", "2a", 0, 0, 0], ["Ag", "2c", "1/3", "2/3", 0.25], ["Sb", "2d", "1/3", "2/3", 0.75]], "relaxed_in": "r²SCAN+rVV10", "starting_structure": "a calculated one from the Materials Project"}, "values": {"host_band_gap_eV": 0.51, "stable_charges": [1, 0], "further_charges_may_be_stable": true, "transition_levels": [{"charges": "+1/0", "above_valence_band_eV": null, "below_conduction_band_eV": null}]}, "ground_state": {"method": "r²SCAN+rVV10", "program": "our DFT code", "energy_above_hull_meV_per_atom": 0, "magnetic_order": "none"}, "notes_on_the_results": {"notes": ["VASP then ran HSE06 on four of the defect's structures and on the perfect cell, with the atoms held. Those are the states that were stable in r²SCAN or might become so, and the hybrid hasn't tested any other charge. The valence-band top is the perfect cell's highest level, moved by r²SCAN's step from its k-point to the true top, and the gap of 0.5 eV is HSE06's by our DFT code. These values leave out spin–orbit coupling, which narrows the ground state's gap by 0.16 eV.", "As the Fermi level rises through the gap, the defect's charge goes from +1 to 0. (+1/0) isn't settled: at a charge of 0, the search for a trapped electron found only one that has at most a quarter of its orbital on any one atom, and whose depth this method can't give. It isn't known whether the defect can turn negative.", "Counting from the valence-band top, the study from r²SCAN+rVV10's energies, in the same gap, has (+1/−1) unsettled at 0.38 eV. Not all of that study's levels are settled.", "At a charge of +1, it has 4 Sb at 3.11 to 3.50 Å and 3 Ba at 3.41 to 3.44 Å, where Ag had 3 Sb at 2.80 Å and 1 Ba at 3.62 Å, and lies 1.0 Å off the site.", "In r²SCAN another spin lay about as low at a charge of −1. The hybrid wasn't run with that spin, so such a charge may be more stable than it seems here.", "The remaining notes are on the crystal's structure and ground state.", "In r²SCAN+rVV10, a gap as narrow as this crystal's is often half the real one, or less."]}, "run_times": {"this_property": ["Our DFT code, r²SCAN single point, 2 runs (6 atoms): 6 s (75 k-points) and 8 s (256 k-points) on 4 vCPUs (AMD EPYC).", "Our DFT code, r²SCAN single point with band energies, 4 runs (6 atoms): from 5 s (144 k-points, bands at 4 k-points) to 11 s (196 k-points, bands at 84 k-points) on 4 vCPUs (AMD EPYC), summing to 30 s.", "Our DFT code, HSE06 single point (6 atoms, 108 k-points): 20 s on 16 vCPUs (AMD EPYC).", "Our DFT code, r²SCAN DFPT Γ-point phonons, permittivity and Born charges with their ground state (6 atoms, 196 k-points, 726-point k-mesh for the density and further k-points of its own for the field's response): 65 s on 16 vCPUs (AMD EPYC).", "pydefect, finite-size charge corrections, 30 runs: 2 to 4 s each on 4 vCPUs, summing to 69 s.", "Its runs, timed or not, include those on the perfect crystal, and the semilocal search for the defect's structures."]}}